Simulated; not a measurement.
{"formula": "BeH2Br2", "space_group": "C2/c", "property": "Bader charges", "method": {"name": "r²SCAN+rVV10, with Bader's analysis of the density", "program": "our DFT code", "known_error": "In our tests on over 100 crystals, our DFT code's and VASP's mean charges of an element differed by 0.01 e in the median, and by about 0.3 e at most, in perchlorates, where our DFT code's match a calculation with all the electrons."}, "notes": ["A Bader charge is not an oxidation state: in a salt it's usually smaller, and in an alloy it also counts how the atoms share the space.", "Our own script averages the atoms' charges, and gives any maximum of the density on a bond between two like atoms of a non-metal or metalloid to those atoms.", "The remaining notes are on the crystal's structure and ground state.", "The crystal's structure is within 0.1 Å of space group P4_2/mmc.", "The gap in r²SCAN+rVV10 is typically 20 to 30% too narrow, by our tests."], "structure": {"cell": {"a": 5.033, "b": 5.032, "c": 14.566, "beta": 90.08}, "sites": [["Be", "4e", 0, 0.0009, 0.25], ["H", "8f", 0.1983, 0.3024, 0.9975], ["Br", "8f", 0.2496, 0.249, 0.6601]], "relaxed_in": "r²SCAN+rVV10", "starting_structure": "a calculated one from the Alexandria database"}, "values": {"mean_charges_e": {"Be": 1.69, "H": 0.0, "Br": -0.84}, "mean_basin_volumes_Å3": {"Be": 2.2, "H": 9.4, "Br": 35.6}}, "ground_state": {"method": "r²SCAN+rVV10", "program": "our DFT code", "energy_above_hull_meV_per_atom": 19, "magnetic_order": "none"}, "run_times": {"this_property": ["Our DFT code, r²SCAN+rVV10 single point with Bader charges (10 atoms, 256 k-points): 7 s on 16 vCPUs (Intel Xeon)."]}}